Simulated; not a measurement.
{"material": "amorphous B₀.₉Pr₀.₁O₁.₅ on GaN", "family": "amorphous insulators on GaN and silicon carbide", "design": {"channel": "GaN", "host": "B", "guest": "Pr", "share": 0.1, "nitrogen": 0}, "what": "one cell of amorphous B₀.₉Pr₀.₁O₁.₅", "formula": "Pr5B45O75", "method": "Quenched from the melt with the learned potential PET-MAD, which also gave the vibrations, and relaxed with its cell in r²SCAN (our DFT code). The gap with vibrations is from one snapshot, so its difference from the gap at rest is noisy. A gap is at Γ. It passes over one filled level for every 20 anions, and up to as many empty ones that are spread over fewer than ten atoms. The optical permittivity is from r²SCAN in VASP.", "check_against_measurements": {"summary": "Barriers for holes were compared with 18 photoemission values from three groups, mostly of simple oxides on GaN. A change of insulator within one group's values was 0.63 eV off, against 1.03 eV for predicting no change, but among the metal oxides alone it was hardly better than predicting no change. Barriers for electrons failed the same check (1.6 eV off, no better than no change), and oxynitrides, the interface's own dipole and the other properties are unchecked.", "properties": {"barrier for holes": {"bar": "missed, with an error in a change of 0.63 eV, where 0.5 was allowed and predicting no change gives 1.03", "least_change_taken_as_resolved": "0.65 eV"}}, "failed": {"barrier for electrons": "an error in a change of 1.63 eV, against a bar of 0.50 and 1.60 for predicting no change"}}, "known_limit": "Against 12 measured cases on GaN and SiC, ten of this method's conduction edges were within about 0.8 eV, as often high as low. MgO's was about 3 eV too low, and that of an oxide of Al and Ti 1.5 eV too high. So a change in the barrier for electrons between insulators was no better than predicting none. Where our DFT code holds a lanthanide's 4f shell in the core, it uses pslibrary's PAW files with an added f projector. That projector was set by agreement with VASP, so a repeat in VASP isn't wholly independent.", "caveats": ["The learned potential treated Pr as La. DFT has Pr with its 4f shell in the core, so the edges leave out any 4f levels.", "By our own rule, a cell is partly crystallised if its cations' strongest Bragg peak is over half a perfect crystal's. Glassy ones have 0.15 to 0.4 of it, and some lie between.", "The hybrid's gaps of these glasses can miss those of real films by about 2 eV either way. Silica's is 9.9 eV against a measured 8.9 (Afanas'ev and Stesmans, 2000), and MgO's barriers on GaN are 2.3 eV for holes and 0.1 for electrons, against a measured 1.2 and 2.8 (Supardan and colleagues, 2019)."], "quench_ps": 14.4, "partly_crystallised": false, "density_g_cm3": 2.294, "optical_permittivity_zz": 2.236, "gap_ev": {"r2scan": 5.693, "hse06": 6.573, "dielectric_dependent_pbe0": 9.265, "dielectric_dependent_pbe0_with_vibrations": 8.938}, "cations": {"B": {"anions_around": 3.0, "median_bond_angstrom": 1.371}, "Pr": {"anions_around": 7.4, "median_bond_angstrom": 2.541}}, "largest_force_left_ev_angstrom": 0.026, "structure_from_learned_potential": {"lattice_angstrom": [[12.127, 0.0, 0.0], [0.0, 12.127, 0.0], [0.0, 0.0, 12.127]], "sites_fractional": [["O", 0.969, 0.8657, 0.4333], ["O", 0.7567, 0.0024, 0.589], ["O", 0.3799, 0.617, 0.329], ["O", 0.5509, 0.5901, 0.0661], ["B", 0.3846, 0.1562, 0.4973], ["O", 0.8316, 0.6549, 0.2087], ["B", 0.8885, 0.422, 0.5925], ["O", 0.2863, 0.7614, 0.0495], ["B", 0.3339, 0.897, 0.2928], ["O", 0.8869, 0.6302, 0.7266], ["O", 0.4611, 0.4402, 0.3002], ["O", 0.9279, 0.6819, 0.3752], ["B", 0.5544, 0.4284, 0.3649], ["O", 0.7189, 0.8525, 0.7141], ["B", 0.1049, 0.3721, 0.0271], ["O", 0.474, 0.1834, 0.56], ["B", 0.7035, 0.3942, 0.2423], ["B", 0.7378, 0.8949, 0.6097], ["B", 0.546, 0.112, 0.6084], ["B", 0.3025, 0.6418, 0.6255], ["B", 0.7918, 0.3885, 0.754], ["Pr", 0.0878, 0.5256, 0.4196], ["B", 0.4332, 0.4467, 0.9022], ["B", 0.6242, 0.5041, 0.079], ["O", 0.1973, 0.6739, 0.3879], ["B", 0.6989, 0.7169, 0.567], ["B", 0.2338, 0.3488, 0.3257], ["O", 0.5471, 0.9824, 0.9977], ["B", 0.4904, 0.9327, 0.9161], ["O", 0.7371, 0.781, 0.8932], ["O", 0.4528, 0.1272, 0.0918], ["B", 0.7684, 0.8566, 0.8161], ["O", 0.2719, 0.4567, 0.3441], ["O", 0.6557, 0.7275, 0.1594], ["Pr", 0.5673, 0.4855, 0.6416], ["O", 0.4171, 0.8486, 0.9343], ["B", 0.559, 0.6936, 0.1113], ["B", 0.162, 0.7144, 0.747], ["O", 0.2073, 0.9399, 0.0621], ["O", 0.1547, 0.7801, 0.8381], ["O", 0.0938, 0.7871, 0.0205], ["O", 0.5911, 0.6954, 0.5972], ["B", 0.8834, 0.722, 0.2782], ["B", 0.981, 0.6543, 0.7786], ["O", 0.3422, 0.8014, 0.3457], ["O", 0.5087, 0.9687, 0.8096], ["O", 0.8895, 0.8332, 0.2568], ["O", 0.6446, 0.1512, 0.646], ["O", 0.4751, 0.505, 0.8273], ["O", 0.8457, 0.9327, 0.8419], ["O", 0.1671, 0.3975, 0.1252], ["B", 0.2921, 0.4399, 0.6031], ["B", 0.9357, 0.9021, 0.3323], ["O", 0.0013, 0.1714, 0.4766], ["O", 0.3884, 0.0849, 0.4096], ["O", 0.1293, 0.3317, 0.3637], ["O", 0.9295, 0.5216, 0.5633], ["O", 0.0433, 0.5184, 0.2364], ["O", 0.182, 0.1044, 0.1631], ["Pr", 0.0347, 0.2465, 0.7909], ["O", 0.8042, 0.3468, 0.2251], ["B", 0.7543, 0.679, 0.131], ["B", 0.6539, 0.0688, 0.2571], ["B", 0.4976, 0.9318, 0.7045], ["O", 0.3917, 0.3863, 0.9756], ["B", 0.871, 0.0886, 0.282], ["O", 0.7854, 0.4093, 0.6399], ["O", 0.7281, 0.8198, 0.5264], ["B", 0.8822, 0.6278, 0.607], ["O", 0.9732, 0.0791, 0.8372], ["O", 0.6666, 0.4805, 0.1787], ["O", 0.2074, 0.3642, 0.5896], ["O", 0.7661, 0.6307, 0.5753], ["O", 0.5155, 0.0027, 0.6184], ["O", 0.0141, 0.4399, 0.0466], ["O", 0.6514, 0.442, 0.9889], ["Pr", 0.3088, 0.2468, 0.089], ["O", 0.4135, 0.6514, 0.6047], ["B", 0.877, 0.0376, 0.8095], ["B", 0.951, 0.2671, 0.4835], ["B", 0.4669, 0.0402, 0.3391], ["B", 0.0679, 0.4638, 0.1481], ["O", 0.9516, 0.0107, 0.304], ["O", 0.3948, 0.4138, 0.6238], ["O", 0.4727, 0.7637, 0.103], ["B", 0.5383, 0.0592, 0.0813], ["B", 0.7351, 0.0854, 0.6645], ["O", 0.292, 0.2661, 0.2804], ["B", 0.0736, 0.7556, 0.9152], ["O", 0.2494, 0.5482, 0.5925], ["O", 0.947, 0.7203, 0.5638], ["B", 0.948, 0.757, 0.4605], ["O", 0.2338, 0.941, 0.2577], ["O", 0.0811, 0.6396, 0.7252], ["O", 0.4306, 0.956, 0.2749], ["B", 0.4888, 0.7338, 0.6257], ["B", 0.8673, 0.2879, 0.2959], ["O", 0.2812, 0.1967, 0.5164], ["B", 0.1968, 0.8292, 0.0431], ["O", 0.2525, 0.724, 0.6817], ["O", 0.7621, 0.0676, 0.2941], ["B", 0.2086, 0.9978, 0.1583], ["O", 0.8895, 0.3222, 0.401], ["O", 0.9148, 0.1903, 0.259], ["Pr", 0.1423, 0.1385, 0.3563], ["O", 0.6381, 0.3591, 0.3249], ["B", 0.3937, 0.7908, 0.0286], ["O", 0.8833, 0.3616, 0.8043], ["O", 0.4646, 0.8271, 0.679], ["O", 0.1355, 0.2983, 0.9533], ["B", 0.6761, 0.4813, 0.8875], ["O", 0.8012, 0.1048, 0.7512], ["O", 0.5673, 0.4767, 0.4616], ["B", 0.7356, 0.6736, 0.9239], ["B", 0.3732, 0.5059, 0.325], ["O", 0.9811, 0.6997, 0.8833], ["O", 0.9552, 0.3296, 0.5808], ["O", 0.688, 0.4055, 0.8028], ["B", 0.2989, 0.6953, 0.3542], ["O", 0.5732, 0.0759, 0.3377], ["O", 0.632, 0.0612, 0.1489], ["O", 0.1841, 0.1957, 0.6866], ["O", 0.7737, 0.6444, 0.0263], ["O", 0.6943, 0.5904, 0.8589], ["B", 0.226, 0.2517, 0.6051]]}, "structure_after_r2scan": {"lattice_angstrom": [[11.485, 0.07, -0.165], [0.07, 12.414, 0.698], [-0.165, 0.698, 12.182]], "sites_fractional": [["O", 0.0025, 0.8498, 0.4364], ["O", 0.7936, 0.0022, 0.5917], ["O", 0.3784, 0.6071, 0.3355], ["O", 0.5353, 0.5959, 0.0569], ["B", 0.3856, 0.1609, 0.4884], ["O", 0.822, 0.6777, 0.2223], ["B", 0.885, 0.4105, 0.5933], ["O", 0.2444, 0.8046, 0.0614], ["B", 0.3168, 0.8891, 0.3029], ["O", 0.9023, 0.5911, 0.7246], ["O", 0.4601, 0.4297, 0.3338], ["O", 0.9361, 0.6824, 0.3806], ["B", 0.5692, 0.4353, 0.3834], ["O", 0.7378, 0.851, 0.718], ["B", 0.0819, 0.3735, 0.004], ["O", 0.4859, 0.178, 0.5445], ["B", 0.7006, 0.3949, 0.2498], ["B", 0.7678, 0.8968, 0.6145], ["B", 0.564, 0.1057, 0.5978], ["B", 0.3145, 0.6381, 0.6495], ["B", 0.7984, 0.3916, 0.7654], ["Pr", 0.0708, 0.5069, 0.383], ["B", 0.4268, 0.45, 0.8851], ["B", 0.6151, 0.5117, 0.0784], ["O", 0.1823, 0.6565, 0.377], ["B", 0.7222, 0.727, 0.5667], ["B", 0.2298, 0.3507, 0.2947], ["O", 0.5454, 0.9883, 0.9926], ["B", 0.4825, 0.9431, 0.9151], ["O", 0.7366, 0.7885, 0.9064], ["O", 0.4355, 0.1167, 0.0807], ["B", 0.7808, 0.8571, 0.8234], ["O", 0.2612, 0.4593, 0.2991], ["O", 0.6329, 0.7274, 0.1526], ["Pr", 0.5833, 0.5087, 0.6371], ["O", 0.3863, 0.8812, 0.9381], ["B", 0.5346, 0.6926, 0.1014], ["B", 0.1754, 0.6864, 0.7827], ["O", 0.1136, 0.946, 0.0904], ["O", 0.1517, 0.7592, 0.8551], ["O", 0.0436, 0.7977, 0.0067], ["O", 0.6068, 0.7152, 0.5939], ["B", 0.8782, 0.7368, 0.2899], ["B", 0.9863, 0.6237, 0.7912], ["O", 0.3345, 0.7868, 0.3463], ["O", 0.5172, 0.9637, 0.8071], ["O", 0.8815, 0.8479, 0.2738], ["O", 0.668, 0.1423, 0.6343], ["O", 0.4708, 0.5157, 0.8124], ["O", 0.8651, 0.9264, 0.8464], ["O", 0.1439, 0.3904, 0.1044], ["B", 0.3047, 0.4557, 0.5899], ["B", 0.9476, 0.9012, 0.3444], ["O", 0.0127, 0.1699, 0.4913], ["O", 0.3734, 0.0864, 0.4119], ["O", 0.1235, 0.3279, 0.3386], ["O", 0.9361, 0.5047, 0.5565], ["O", 0.0154, 0.5114, 0.1989], ["O", 0.1681, 0.1051, 0.1674], ["Pr", 0.0407, 0.2322, 0.7792], ["O", 0.7993, 0.3421, 0.2215], ["B", 0.7418, 0.6869, 0.1386], ["B", 0.646, 0.0663, 0.2561], ["B", 0.5104, 0.928, 0.7064], ["O", 0.3833, 0.3838, 0.9579], ["B", 0.8744, 0.0899, 0.292], ["O", 0.7813, 0.4076, 0.6484], ["O", 0.7655, 0.8285, 0.5344], ["B", 0.9031, 0.6075, 0.6054], ["O", 0.0164, 0.0555, 0.841], ["O", 0.6496, 0.4802, 0.1839], ["O", 0.2221, 0.391, 0.541], ["O", 0.7809, 0.6336, 0.5698], ["O", 0.5342, 0.998, 0.6147], ["O", 0.9904, 0.447, 0.0103], ["O", 0.6495, 0.4549, 0.9947], ["Pr", 0.2923, 0.2441, 0.0749], ["O", 0.423, 0.6648, 0.6085], ["B", 0.9124, 0.0251, 0.8107], ["B", 0.9542, 0.261, 0.4894], ["B", 0.4518, 0.0397, 0.3441], ["B", 0.0429, 0.4612, 0.1154], ["O", 0.9602, 0.0115, 0.3215], ["O", 0.4124, 0.4212, 0.6122], ["O", 0.4374, 0.7549, 0.094], ["B", 0.5289, 0.0534, 0.0763], ["B", 0.7678, 0.0821, 0.658], ["O", 0.2941, 0.2709, 0.2592], ["B", 0.0513, 0.7473, 0.9143], ["O", 0.2578, 0.5544, 0.6122], ["O", 0.9835, 0.693, 0.5676], ["B", 0.9787, 0.7415, 0.4643], ["O", 0.2094, 0.933, 0.2672], ["O", 0.1015, 0.6031, 0.7708], ["O", 0.4145, 0.9541, 0.2951], ["B", 0.5003, 0.7443, 0.6302], ["B", 0.8717, 0.2863, 0.2974], ["O", 0.2835, 0.2131, 0.5034], ["B", 0.1355, 0.8503, 0.0506], ["O", 0.2729, 0.7012, 0.7232], ["O", 0.7598, 0.0714, 0.2949], ["B", 0.167, 0.9971, 0.1709], ["O", 0.8969, 0.3217, 0.3978], ["O", 0.9232, 0.1906, 0.2722], ["Pr", 0.1464, 0.1417, 0.3564], ["O", 0.6521, 0.3638, 0.3469], ["B", 0.3565, 0.8143, 0.0298], ["O", 0.8918, 0.3464, 0.8129], ["O", 0.4768, 0.8259, 0.6891], ["O", 0.1187, 0.2999, 0.9413], ["B", 0.6875, 0.4972, 0.8953], ["O", 0.8411, 0.1024, 0.7419], ["O", 0.599, 0.4976, 0.4592], ["B", 0.7415, 0.6798, 0.9368], ["B", 0.3693, 0.5004, 0.3238], ["O", 0.9622, 0.6867, 0.8757], ["O", 0.9438, 0.3134, 0.5852], ["O", 0.6993, 0.4297, 0.8136], ["B", 0.2908, 0.6821, 0.3519], ["O", 0.5617, 0.0783, 0.3331], ["O", 0.6247, 0.0501, 0.1506], ["O", 0.2071, 0.2393, 0.6787], ["O", 0.7699, 0.644, 0.0444], ["O", 0.7111, 0.6049, 0.8671], ["B", 0.2388, 0.2805, 0.5811]]}, "run_times": ["r²SCAN and HSE06 on the channel's crystal in our DFT code (4 atoms): 11 s on 16 vCPUs (Intel Xeon).", "melt, quench and vibrations of the glass with PET-MAD, 6 runs (125 atoms): 2,729 to 3,702 s each on 4 vCPUs (AMD EPYC).", "r²SCAN relaxation of the glass in our DFT code, 6 runs (125 atoms): 337 to 1,354 s each on 16 vCPUs (Intel Xeon).", "levels of the glass in our DFT code, once with HSE06 and twice with dielectric-dependent PBE0, 6 runs (125 atoms): 328 to 942 s each on 16 vCPUs (Intel Xeon).", "melt and quench of the insulator on the channel with PET-MAD, 10 runs (307 atoms): 874 to 2,074 s each on 16 vCPUs (AMD EPYC, Intel Xeon).", "r²SCAN relaxation of the stack in our DFT code, 10 runs (397 atoms): 694 to 1,571 s each on 16 vCPUs (Intel Xeon)."]}